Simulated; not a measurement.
{"formula": "Cu5Cr2O10", "space_group": "P-1", "property": "relaxed structure and formation energy", "method": {"name": "r²SCAN+U (U = 1 eV on Cr)", "program": "dft", "known_error": "On oxides and halides with a U in our tests, it missed measured formation enthalpies by 0.03 eV per atom and volumes by 1% on average. Its competing phases and elements may have used any of our builds. Put on one zero, their energies agreed within 0.13 meV per atom in nine of ten, but about one magnetic run in fifty ended in another state."}, "notes": ["The hull is built from a list of measured and predicted phases of these elements, in the same method. Most of those were relaxed by a learned potential and then loosely by DFT, which in a few left the potential's cell as it was.", "The energies of the metals with a U, and of O₂, F₂ and Cl₂, each have a shift that is fitted to measured formation enthalpies.", "The states at the Fermi level are averaged over about 0.1 eV.", "A label such as Cu1 counts that element's sites, in the structure's order.", "The formation energy is relative to fcc Cu, Cr's fitted energy and O₂'s fitted energy.", "Our list of phases has no other structure of this formula, so none was compared.", "r²SCAN binds monovalent Cu in oxides too weakly against divalent Cu and the metal, by about 0.1 eV for each Cu atom in our test against measurement. So it makes Cu₂O unstable against CuO and Cu, though the real one is stable.", "r²SCAN+U can choose the wrong magnetic order, or give one to a crystal that really has none."], "caution": "Some of these results are doubtful; see the notes after them.", "values": {"formation_energy_eV_per_atom": -1.178, "energy_above_hull_meV_per_atom": 67, "band_gap_eV": 0.0, "states_at_fermi_level_per_eV_per_atom": 0.14, "unenhanced_sommerfeld_coefficient_mJ_per_K2_per_mol_of_atoms": 0.32, "density_g_per_cm3": 4.76, "volume_Å3_per_atom": 11.93, "magnetic_order": "ferrimagnetic", "kind_of_order_is_decided_in_this_method": true, "net_moment_μB_per_formula_unit": 3.0, "dimensions_of_bonding": 3, "is_polar": false, "nearest_neighbours_Å": {"Cr–O": 1.63, "Cu–O": 1.9}, "neighbours": {"Cu1": "4 O (2 at 1.90 and 2 at 2.07 Å) [CuO₄ square, angles 83 to 97°]", "Cu2": "5 O (4 at 1.90 to 2.00 and 1 at 2.26 Å) [distorted CuO₅ trigonal bipyramid]", "Cu3": "5 O at 1.94 to 2.18 Å", "Cr": "4 O (1 at 1.63, 2 at 1.68 and 1 at 1.71 Å) [CrO₄ tetrahedron]", "O1": "1 Cr at 1.68 Å and 2 Cu at 1.99 and 2.00 Å", "O2": "1 Cr at 1.68 Å and 2 Cu at 1.94 and 2.26 Å", "O3": "1 Cr at 1.71 Å and 3 Cu (1 at 2.07, 1 at 2.15 and 1 at 2.18 Å)", "O4": "4 Cu (1 at 1.90, 2 at 1.96 and 1 at 1.97 Å)", "O5": "1 Cr at 1.63 Å and 1 Cu at 1.90 Å (Cr–O–Cu 127°)"}, "shortest_distances_of_other_pairs_Å": {"Cu–Cu": 2.9, "Cu–Cr": 3.05, "Cr–Cr": 3.87}, "lowest_mixture_of_other_formulas": [{"formula": "CuO", "space_group": "C2/c", "share_of_atoms": 0.471, "formation_energy_eV_per_atom": -0.845, "structure_is_from": "the Materials Project"}, {"formula": "CuCrO4", "space_group": "Cmcm", "share_of_atoms": 0.353, "formation_energy_eV_per_atom": -1.363, "structure_is_from": "the Materials Project"}, {"formula": "CrO2", "space_group": "P4_2/mnm", "share_of_atoms": 0.176, "formation_energy_eV_per_atom": -2.077, "structure_is_from": "the Materials Project"}], "energy_above_that_mixture_meV_per_atom": 67}, "structure": {"cell": {"a": 5.29, "b": 5.321, "c": 7.823, "alpha": 91.2, "beta": 97.39, "gamma": 111.33}, "sites": [["Cu", "1a", 0, 0, 0], ["Cu", "2i", 0.2365, 0.1223, 0.6495], ["Cu", "2i", 0.4083, 0.7171, 0.9394], ["Cr", "2i", 0.1466, 0.4663, 0.2902], ["O", "2i", 0.1016, 0.205, 0.4152], ["O", "2i", 0.1422, 0.4701, 0.7593], ["O", "2i", 0.2469, 0.3867, 0.1037], ["O", "2i", 0.3068, 0.031, 0.8878], ["O", "2i", 0.3905, 0.7364, 0.3874]], "relaxed_in": "r²SCAN+U (U = 1 eV on Cr)", "before_relaxation": {"source": "a calculated one from the Open Quantum Materials Database", "space_group": "P-1", "cell": {"a": 5.237, "b": 5.256, "c": 7.692, "alpha": 93.43, "beta": 95.19, "gamma": 111.05}, "sites": [["Cu", "1a", 0, 0, 0], ["Cu", "2i", 0.2486, 0.1061, 0.6376], ["Cu", "2i", 0.3912, 0.7103, 0.9466], ["Cr", "2i", 0.143, 0.4632, 0.2948], ["O", "2i", 0.1177, 0.1813, 0.4044], ["O", "2i", 0.1439, 0.4613, 0.7544], ["O", "2i", 0.2495, 0.3902, 0.0956], ["O", "2i", 0.3175, 0.0278, 0.8797], ["O", "2i", 0.3844, 0.7364, 0.409]]}}, "notes_on_the_results": {"notes": ["DFT reaches this structure both by itself and after a learned potential has taken the relaxation's first steps. No distortion of lower symmetry was looked for, except any that an order of spins or orbitals brings, so the crystal may be unstable against one.", "Through its 4 O, Cu1 shares edges with 2 Cu, and corners with 6 Cu (Cu–O–Cu 108 to 122°) and 2 Cr. Through its 5 O, Cu2 shares an edge with 1 Cu, and corners with 4 Cu (Cu–O–Cu 109 to 122°) and 4 Cr. Through its 5 O, Cu3 shares edges with 3 Cu, and corners with 5 Cu (Cu–O–Cu 108 to 122°) and 3 Cr. Through its 4 O, Cr shares corners with 8 Cu.", "Occupations of the d shells' natural orbitals, out of 1 for each spin, with U = 1 eV on Cr: Cr, majority 0.66, 0.48, 0.44, 0.43, 0.41 and minority 0.41, 0.40, 0.39, 0.38, 0.35.", "The electrons with a U may settle in several states, and this is the lowest that a search found in this cell.", "It has no gap, as the valence and conduction bands overlap, by at least 0.21 eV.", "The crystal comes out as a metal with its U, which suits insulators: a U favours moments, and an order of charges or orbitals that would open a gap can be missed."]}, "run_times": {"relaxation_and_ground_state": ["The learned potential PET-OMat, first guess at the structure, which DFT may not use (17 atoms): 10 s on 4 vCPUs (AMD EPYC).", "r²SCAN+U single point, 38 runs: from 10 s (17 atoms, 48 k-points, spin-polarised) to 2.3 min (34 atoms, 240 k-points, spin-polarised) on 16 vCPUs (AMD EPYC), summing to 20 min.", "r²SCAN+U single point, 2 runs (17 atoms, 32 k-points, spin-polarised, light settings): 15 to 16 s each on 4 vCPUs (AMD EPYC).", "r²SCAN+U search for the lowest filling of the orbitals, 3 runs (17 atoms, 18 k-points, spin-polarised, light settings): 19 s to 2.0 min each on 4 vCPUs (AMD EPYC), summing to 3.8 min.", "r²SCAN+U relaxation, 4 runs (spin-polarised): from 17 s (17 atoms, 75 k-points, 2 steps) to 80 s (34 atoms, 48 k-points, 9 steps) on 16 vCPUs (AMD EPYC), summing to 3.3 min.", "r²SCAN+U single point, 25 runs (spin-polarised): from 34 s (17 atoms, 168 k-points, light settings) to 7.4 min (34 atoms, 84 k-points, light settings) on 16 vCPUs (AMD EPYC), summing to 85 min.", "r²SCAN+U single point, 2 runs (34 atoms, spin-polarised, light settings): 4.8 min (96 k-points) and 5.0 min (90 k-points) on 32 vCPUs (AMD EPYC).", "r²SCAN+U single point, with its SCF unconverged, 2 runs (34 atoms, spin-polarised, light settings): 5.8 min (90 k-points) and 7.2 min (96 k-points) on 16 vCPUs (AMD EPYC).", "r²SCAN+U single point with band energies, 6 runs (17 atoms, 480 k-points, spin-polarised): from 49 s (bands at 59 k-points) to 1.8 min (bands at 294 k-points) on 16 vCPUs (AMD EPYC), summing to 7.2 min.", "Together these used 40 vCPU-hours."]}}